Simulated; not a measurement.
{"formula": "Mg2Au9Zn3", "space_group": "C222", "property": "relaxed structure and formation energy", "method": {"name": "r²SCAN", "program": "dft", "known_error": "On alloys and other crystals with few anions or none in our tests, it missed measured formation enthalpies by 0.05 eV per atom and volumes by 1.5% on average. Its competing phases and elements may have used any of our builds. Put on one zero, their energies agreed within 0.13 meV per atom in nine of ten, but about one magnetic run in fifty ended in another state."}, "notes": ["A learned potential took the relaxation's first steps, and DFT finished it. No distortion of lower symmetry was looked for, except any that an order of spins or orbitals brings, so the crystal may be unstable against one.", "The values with spin–orbit coupling rest on a further run, with no atom moved. All the others leave it out.", "The hull is built from a list of measured and predicted phases of these elements, in the same method. Most of those were relaxed by a learned potential and then loosely by DFT, which in a few left the potential's cell as it was.", "In our tests the cohesive energies of 22 transition metals missed by 0.4 eV per atom on average, and a compound carries its elements' errors in proportion.", "The states at the Fermi level are averaged over about 0.1 eV.", "A label such as Au1 counts that element's sites, in the structure's order.", "The formation energy is relative to hcp Mg, fcc Au and hcp Zn.", "Our list of phases has no other structure of this formula, so none was compared."], "structure": {"cell": {"a": 5.365, "b": 9.59, "c": 9.607}, "sites": [["Mg", "4k", 0.25, 0.25, 0.2357], ["Au", "2a", 0, 0, 0], ["Au", "4k", 0.25, 0.25, 0.5265], ["Au", "4k", 0.25, 0.25, 0.9454], ["Au", "8l", 0.2478, 0.4602, 0.739], ["Zn", "2b", 0, 0.5, 0], ["Zn", "2c", 0.5, 0, 0.5], ["Zn", "2d", 0, 0, 0.5]], "relaxed_in": "r²SCAN", "before_relaxation": {"source": "a guess, made by putting other elements into another crystal's structure, and relaxing or resizing it with learned potentials", "space_group": "C222", "cell": {"a": 5.4, "b": 9.615, "c": 9.616}, "sites": [["Mg", "4k", 0.25, 0.25, 0.2315], ["Au", "2a", 0, 0, 0], ["Au", "4k", 0.25, 0.25, 0.5218], ["Au", "4k", 0.25, 0.25, 0.9435], ["Au", "8l", 0.2473, 0.4615, 0.7385], ["Zn", "2b", 0, 0.5, 0], ["Zn", "2c", 0.5, 0, 0.5], ["Zn", "2d", 0, 0, 0.5]]}}, "values": {"formation_energy_eV_per_atom": -0.267, "energy_above_hull_meV_per_atom": 66, "cohesive_energy_eV_per_atom": 3.03, "band_gap_eV": 0.0, "states_at_fermi_level_per_eV_per_atom": 0.27, "unenhanced_sommerfeld_coefficient_mJ_per_K2_per_mol_of_atoms": 0.65, "density_g_per_cm3": 13.56, "volume_Å3_per_atom": 17.65, "magnetic_order": "none", "formation_energy_with_spin_orbit_eV_per_atom": -0.275, "band_gap_with_spin_orbit_eV": 0.0, "states_at_fermi_level_with_spin_orbit_per_eV_per_atom": 0.29, "dimensions_of_bonding": 3, "is_polar": false, "nearest_neighbours_Å": {"Au–Zn": 2.68, "Au–Au": 2.73, "Mg–Au": 2.79}, "neighbours": {"Mg": "10 Au (4 at 2.79 and 6 at 3.20 to 3.37 Å)", "Au1": "2 Zn at 2.68 Å and 8 Au (4 at 2.80 and 4 at 2.87 Å)", "Au2": "4 Au (2 at 2.73 and 2 at 2.87 Å), 4 Zn at 2.76 Å and 1 Mg at 2.79 Å", "Au3": "3 Mg (1 at 2.79 and 2 at 3.20 Å), 6 Au (2 at 2.80, 2 at 2.83 and 2 at 2.88 Å) and 2 Zn at 2.80 Å", "Au4": "3 Zn (1 at 2.68, 1 at 2.69 and 1 at 2.86 Å), 5 Au at 2.77 to 2.87 Å and 3 Mg (1 at 2.79, 1 at 3.35 and 1 at 3.37 Å)", "Zn1": "10 Au (2 at 2.68, 4 at 2.80 and 4 at 2.86 Å)", "Zn2 and Zn3": "8 Au at 2.68 to 2.76 Å and 2 Zn at 2.68 Å"}, "shortest_distances_of_other_pairs_Å": {"Mg–Zn": 3.56}, "lowest_mixture_of_other_formulas": [{"formula": "MgAu3", "space_group": "Cmcm", "share_of_atoms": 0.571, "formation_energy_eV_per_atom": -0.409, "structure_is_from": "the Materials Project"}, {"formula": "AuZn", "space_group": "P2_13", "share_of_atoms": 0.429, "formation_energy_eV_per_atom": -0.232, "structure_is_by_analogy": true}], "energy_above_that_mixture_meV_per_atom": 66}, "notes_on_the_results": {"notes": ["The AuZn in the mixture lies 10 meV per atom below a measured form, which is in space group Pm-3m (COD 1510322).", "The relaxed crystal is itself among the listed phases, one built by analogy with a form of Ca₂Au₉Zn₃.", "No lower state came from starting with parallel spins."]}, "run_times": {"relaxation_and_ground_state": ["The learned potential PET-MAD, first guess at the structure, which DFT may not use (14 atoms): 17 s on 4 vCPUs (AMD EPYC).", "r²SCAN single point, 2 runs (14 atoms): 25 s (144 k-points, light settings) and 39 s (48 k-points, spin-polarised) on 4 vCPUs (Intel Xeon).", "r²SCAN single point, 3 runs (14 atoms): from 12 s (144 k-points, spin-polarised, light settings) to 26 s (405 k-points) on 16 vCPUs (Intel Xeon), summing to 51 s.", "r²SCAN relaxation, 2 runs (14 atoms, 5 steps): 19 s (180 k-points) and 57 s (405 k-points) on 16 vCPUs (Intel Xeon).", "r²SCAN single point with band energies (14 atoms, 180 k-points, bands at 154 k-points): 20 s on 16 vCPUs (AMD EPYC).", "r²SCAN single point with density of states (14 atoms, 81 k-points, 648-point k-mesh for the density of states): 28 s on 16 vCPUs (Intel Xeon).", "r²SCAN+SOC single point with density of states (14 atoms, 81 k-points, 648-point k-mesh for the density of states): 70 s on 16 vCPUs (Intel Xeon).", "Together these used 71 vCPU-minutes."]}}